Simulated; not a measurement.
{"formula": "Ba6CeO8", "space_group": "Fm-3m", "property": "phonon spectrum", "method": {"name": "harmonic phonons by finite displacements in r²SCAN", "program": "The DFT code for the forces and phonopy 4.13 for the interpolation, with our own scripts for the force constants and sums", "known_error": "In our tests of r²SCAN on insulators without moments, the highest optical frequency at Γ, without any longitudinal shift, was typically 1.3% from the measured one (91 crystals) and the entropy at 298 K 1.2% (62), with nine in ten within about 6 and 4%, but one soft polar mode was 30% too low."}, "notes": ["The force constants are from frozen waves at 3 distinct wavevectors, on a superlattice that is at least 15 Å across.", "The LO–TO splitting is from Born charges and ε∞ found by perturbation theory with r²SCAN.", "The sums over the modes are given whether or not the crystal survives to each temperature, and leave out anharmonicity and thermal expansion.", "An instability between the calculated wavevectors could be missed, as could a weak one to a uniform strain.", "The Debye temperature is that of a Debye spectrum with the same mean frequency, and can lie far from the usual one, which rests on the sound waves.", "The dispersion's lines are in the reciprocal axes of the conventional cell, and run from Γ up to the wave that doubles the primitive cell. A point with * is interpolated, which is least sure for the lowest branches, and can make a real mode imaginary. At ζ = 0 the longitudinal modes have their shift for that direction.", "The remaining notes are on the crystal's structure and ground state.", "The gap in r²SCAN is typically 20 to 30% too narrow, by our tests."], "values": {"has_imaginary_modes": false, "highest_frequency_cm-1": 507, "optical_frequencies_at_gamma_cm-1": [28, 28, 28, 74, 74, 87, 87, 87, 90, 90, 90, 115, 115, 115, 140, 140, 140, 163, 163, 163, 171, 177, 177, 177, 217, 217, 217, 252, 252, 252, 252, 252, 252, 300, 300, 301, 301, 301, 397, 397, 397, 507], "frequencies_at_zone_boundary_cm-1": {"X": [35, 46, 46, 67, 67, 74, 82, 82, 89, 89, 91, 94, 100, 115, 118, 118, 138, 138, 142, 144, 144, 160, 160, 179, 179, 193, 209, 213, 213, 237, 237, 246, 246, 272, 281, 287, 296, 299, 299, 363, 372, 384, 384, 404, 504], "L": [38, 39, 39, 56, 56, 77, 77, 83, 85, 96, 96, 100, 100, 102, 102, 124, 135, 141, 146, 146, 150, 189, 189, 189, 207, 207, 207, 218, 218, 227, 236, 238, 238, 283, 283, 291, 291, 302, 330, 330, 343, 343, 395, 447, 505]}, "dispersion_cm-1": {"(ζ, 0, 0)": {"ζ = 0": [0, 0, 0, 28, 28, 28, 74, 74, 87, 87, 87, 90, 90, 92, 115, 115, 115, 140, 140, 154, 163, 163, 171, 177, 177, 177, 217, 217, 217, 225, 252, 252, 252, 253, 253, 277, 300, 300, 301, 301, 397, 397, 397, 451, 507], "ζ = 1/2*": [34, 35, 35, 46, 46, 64, 74, 84, 84, 86, 91, 96, 96, 104, 111, 111, 120, 141, 141, 159, 168, 170, 170, 181, 181, 203, 203, 214, 221, 229, 246, 246, 252, 254, 254, 289, 297, 301, 301, 325, 380, 391, 391, 435, 506], "ζ = 1": [35, 46, 46, 67, 67, 74, 82, 82, 89, 89, 91, 94, 100, 115, 118, 118, 138, 138, 142, 144, 144, 160, 160, 179, 179, 193, 209, 213, 213, 237, 237, 246, 246, 272, 281, 287, 296, 299, 299, 363, 372, 384, 384, 404, 504]}, "(ζ, ζ, 0)": {"ζ = 0": [0, 0, 0, 28, 28, 28, 74, 74, 87, 87, 87, 90, 90, 92, 115, 115, 115, 140, 140, 154, 163, 163, 171, 177, 177, 177, 217, 217, 217, 225, 252, 252, 252, 253, 253, 277, 300, 300, 301, 301, 397, 397, 397, 451, 507], "ζ = 1/2*": [36, 45, 48, 52, 53, 76, 80, 82, 86, 90, 95, 95, 99, 103, 109, 117, 131, 140, 147, 149, 155, 181, 182, 187, 192, 204, 212, 213, 222, 226, 229, 238, 253, 269, 278, 294, 299, 303, 308, 334, 344, 374, 397, 435, 505], "ζ = 1": [35, 46, 46, 67, 67, 74, 82, 82, 89, 89, 91, 94, 100, 115, 118, 118, 138, 138, 142, 144, 144, 160, 160, 179, 179, 193, 209, 213, 213, 237, 237, 246, 246, 272, 281, 287, 296, 299, 299, 363, 372, 384, 384, 404, 504]}, "(ζ, ζ, ζ)": {"ζ = 0": [0, 0, 0, 28, 28, 28, 74, 74, 87, 87, 87, 90, 90, 92, 115, 115, 115, 140, 140, 154, 163, 163, 171, 177, 177, 177, 217, 217, 217, 225, 252, 252, 252, 253, 253, 277, 300, 300, 301, 301, 397, 397, 397, 451, 507], "ζ = 1/4*": [30, 30, 33, 41, 41, 59, 78, 78, 85, 88, 88, 95, 95, 103, 111, 111, 121, 143, 143, 157, 162, 180, 180, 183, 197, 197, 212, 213, 213, 222, 243, 243, 247, 262, 262, 288, 299, 299, 307, 307, 381, 381, 397, 449, 506], "ζ = 1/2": [38, 39, 39, 56, 56, 77, 77, 83, 85, 96, 96, 100, 100, 102, 102, 124, 135, 141, 146, 146, 150, 189, 189, 189, 207, 207, 207, 218, 218, 227, 236, 238, 238, 283, 283, 291, 291, 302, 330, 330, 343, 343, 395, 447, 505]}}, "density_of_states": {"bin_width_cm-1": 40, "percent_of_modes": [4, 11, 20, 11, 10, 13, 7, 11, 3, 5, 2, 1, 2]}, "mean_frequency_cm-1": 192, "mean_frequency_by_element_cm-1": {"Ba": 94, "Ce": 169, "O": 269}, "debye_temperature_of_the_mean_frequency_K": 369, "widest_gap_cm-1": 53, "branch_groups": [{"branches": 44, "range_cm-1": [0, 451], "kinetic_energy_percent": {"O": 52, "Ba": 41}}, {"branches": 1, "range_cm-1": [504, 507], "kinetic_energy_percent": {"O": 99}}], "zero_point_energy_meV_per_atom": 35.7, "vibrational_free_energy_meV_per_atom": {"50 K": 35, "100 K": 31, "200 K": 12, "298 K": -17, "600 K": -149, "1000 K": -383}, "vibrational_entropy_J_per_K_mol_atoms": {"50 K": 4.3, "100 K": 11.8, "200 K": 24.2, "298 K": 32.9, "600 K": 49.5, "1000 K": 62.1}, "isochoric_heat_capacity_J_per_K_mol_atoms": {"50 K": 7.3, "100 K": 14.5, "200 K": 20.7, "298 K": 22.8, "600 K": 24.4, "1000 K": 24.7}, "isochoric_specific_heat_at_298_K_J_per_g_K": 0.313, "mean_on_site_force_constant_N_per_m": {"Ba": 88, "Ce": 303, "O": 76}, "rms_displacement_along_one_axis_at_298_K_Å": {"Ba": 0.107, "Ce": 0.069, "O": 0.106}, "rms_displacement_along_one_axis_at_0_K_Å": {"Ba": 0.04, "Ce": 0.031, "O": 0.067}}, "structure": {"cell": {"a": 10.917}, "sites": [["Ba", "24d", 0, 0.25, 0.25], ["Ce", "4a", 0, 0, 0], ["O", "8c", 0.25, 0.25, 0.25], ["O", "24e", 0.2093, 0, 0]], "relaxed_in": "r²SCAN", "starting_structure": "a calculated one from the Alexandria database"}, "ground_state": {"method": "r²SCAN", "program": "dft", "energy_above_hull_meV_per_atom": 21, "magnetic_order": "none"}, "notes_on_the_results": {"notes": ["The optical frequencies at Γ are without the shift of the longitudinal modes, which takes none above the highest.", "The zone's boundary is listed only where a wave doubles the cell. The softest mode there has 100% of its kinetic energy on Ba, and moves the atoms mostly across the wavevector. Ba moves furthest."]}, "run_times": {"this_property": ["r²SCAN single point (15 atoms, 4×4×4 k-mesh): 17 s on 4 vCPUs (Intel Xeon).", "r²SCAN single point, 17 runs: from 14 s (15 atoms, 4×4×4 k-mesh) to 45 s (30 atoms, 32 k-points) on 16 vCPUs (Intel Xeon), summing to 7.4 min.", "r²SCAN DFPT permittivity and Born charges with their ground state (15 atoms, 4×4×4 k-mesh, 4×4×4 k-mesh for the field's response in a reduced basis, 8×8×8 k-mesh for the sum of the electric susceptibility): 74 s on 16 vCPUs (AMD EPYC).", "phonopy, phonon spectrum and thermal properties from given force constants (15 atoms): 3 s on 4 vCPUs (AMD EPYC).", "phonopy, phonon density of states from given force constants (15 atoms): 3 s on 4 vCPUs (AMD EPYC).", "phonopy, phonon dispersion from given force constants (15 atoms): 2 s on 4 vCPUs (AMD EPYC).", "Together these used 2.3 vCPU-hours."]}}